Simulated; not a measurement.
{"formula": "CaUO3", "space_group": "Pmma", "property": "refractive index and optical absorption", "method": {"name": "r²SCAN+U by independent particles, moved to HSE06's gap, without excitons, local fields, phonons or spin–orbit coupling", "program": "dft", "known_error": "We have no test on magnets, and in our tests on 54 other crystals with direct gaps over 1.2 eV, it missed the refractive index measured below the gap by 3% on average."}, "notes": ["In a magnet one shift for all transitions is crude, and those within an ion's own shell, which colour many such crystals, are missing. With uranium, spin–orbit coupling could lower the edge by anything from almost nothing to about 1.2 eV, and no value from this spectrum is corrected for that. If p, d or f levels of uranium form a band edge, spin–orbit coupling mixes them, which can brighten a weak or forbidden transition, though not one that parity forbids, and can shrink the spread between polarisations. r²SCAN+U misplaces the f levels of uranium, so the transitions from or to them are unreliable.", "Spin–orbit coupling, which is left out, splits a partly filled f shell, and may change the gap and this spectrum markedly.", "The onsets share the error of HSE06's gap. We have no test on such magnets, and in our tests on four magnetic dioxides of actinides HSE06 missed the measured gap by 0.3 eV on average.", "The remaining notes are on the crystal's structure and ground state.", "The ground state's moments on uranium are the spins alone, without the orbital moments that spin–orbit coupling brings. The real moments on uranium, and their order, may be quite different, or they may vanish.", "In our tests on UO₂, CeO₂ and CeF₃, the gap in r²SCAN+U was about 1 to 3 eV too narrow (against the measured gaps in Chen and Kaltsoyannis, J. Phys. Chem. C 126, 11426, 2022; Lukens et al., Chemical Science, 2023; and Itoh et al., Journal of Luminescence, 2009).", "With spin–orbit coupling a gap in r²SCAN+U is usually too narrow, so it needn't be nearer the real one than the gap without.", "r²SCAN+U can choose the wrong magnetic order, or give one to a crystal that really has none."], "structure": {"cell": {"a": 7.44, "b": 3.794, "c": 5.548}, "sites": [["Ca", "2a", 0, 0, 0], ["U", "2f", 0.25, 0.5, 0.4596], ["O", "2e", 0.25, 0, 0.2469], ["O", "4j", 0.047, 0.5, 0.7369]], "relaxed_in": "r²SCAN+U (U = 1 eV on uranium)", "starting_structure": "a calculated one from the Alexandria database"}, "values": {"refractive_index_at_long_wavelengths": 2.07, "electronic_permittivity": 4.31, "refractive_index_at_589_nm": 2.19, "refractive_index_at_589_nm_by_polarisation": {"along a": 2.14, "along b": 2.3, "along c": 2.11}, "birefringence_at_long_wavelengths": 0.101, "birefringence_at_589_nm": 0.187, "abbe_number": null, "onset_of_direct_absorption_at_1_per_μm_eV": 2.42, "onset_above_band_gap_eV": 0.13, "onset_of_direct_absorption_at_10_per_μm_eV": 3.2, "direct_absorption_at_589_nm_per_μm": 0, "efficiency_of_an_ideal_solar_cell_0.5_μm_thick_by_direct_absorption_percent": 13.2}, "ground_state": {"method": "r²SCAN+U", "program": "dft", "energy_above_hull_meV_per_atom": 87, "magnetic_order": "antiferromagnetic"}, "notes_on_the_results": {"notes": ["Every transition is moved up by 0.96 eV, which makes the least direct gap 2.30 eV, as in HSE06. That is also its band gap, to within 0.02 eV.", "The transition across r²SCAN+U's least direct gap is weak: its Kane energy 2|p|²/m is 0.08 eV, as a mean over polarisations (0.00 along a, 0.24 along b and 0.00 along c). The first transition at that point whose mean Kane energy is 1 eV or more lies 2.17 eV higher.", "Some polarisation reaches 1 per μm at 2.32 eV, and at 2.85 eV all of them do, a spread of 0.53 eV. By axis, it is first reached at 2.85 eV along a, 2.32 eV along b and 2.60 eV along c.", "Up to 9 eV, the mean ε₂, smoothed by 0.1 eV, has peaks of 1.1 at 3.2 eV, 2.2 at 3.7 eV and 3.7 at 6.6 eV.", "The mean index rises by 0.1254 from 656 to 486 nm, for an Abbe number of 9.5, which doesn't count, since the crystal absorbs at or near those wavelengths.", "Sunlight (AM1.5G) offers 9.1 mA/cm² above the band gap of 2.29 eV, of which a film 500 nm thick on a mirror, with no reflection at its front, absorbs 7.2. With only the radiative loss of a perfect absorber with that gap, a film's efficiency would be 13.2%."]}, "run_times": {"this_property": ["HSE06 single point with band energies, 2 runs (20 atoms, 3×3×3 k-mesh, bands at 5 k-points, spin-polarised): 4.3 to 12 min each on 16 vCPUs (Intel Xeon).", "PBEsol+U single point, 2 runs (20 atoms, 8 k-points, spin-polarised): 7 to 8 s each on 4 vCPUs (AMD EPYC).", "PBEsol+U search for the lowest filling of the orbitals (20 atoms, 8 k-points, spin-polarised, light settings): 27 s on 4 vCPUs (AMD EPYC).", "r²SCAN+U single point with independent-particle optics, 2 runs (20 atoms, 128 k-points, spin-polarised): 43 s (1 k-point for the optics, 95 empty bands) and 6.8 min (133 empty bands, k·p interpolation between the k-points) on 16 vCPUs.", "Together these used 6.4 vCPU-hours."]}}